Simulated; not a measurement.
{"step": "Si3H8* → SiH3SiHSiH3* + H*", "covered_by": "PF3*, 5 in the cell, or 4.0 a nm²", "face": "tetragonal MoSi₂(112)", "about": "Part of a network of reactions for the thermal atomic layer deposition of MoSi2 on itself. The slab was cut from the crystal at rev-vdW-DF2's lattice (a = 3.215, c = 7.867 Å), and is 8.3 Å thick, with its lowest 57% of atoms held and Si outermost. In rev-vdW-DF2 it had the lowest surface energy of 19 endings of 9 low-index faces that aren't polar, each in its smallest cell, at chemical potentials midway between those of the film's equilibria with its two neighbouring solids. In rev-vdW-DF2's tests of this slab with Cl, CO and an adatom, a finer k-mesh than the energies' moved an energy of adsorption by up to 0.02 eV (1.8%), a wider cell (where the site was the same) by 0.03 eV (2.3%), and more held layers by 0.09 eV (7.4%), where the percentages are of those energies' mean size. Its outer atoms shift off their symmetric places, in patterns that lie within 0.02 eV a cell of one another. The film is taken to be this form of the crystal, though it may grow in another, or be amorphous.", "method": "Plane-wave PAW DFT in our DFT code. rev-vdW-DF2 made the structures and vibrations, from starts that learned potentials proposed, and r²SCAN+rVV10, optB88-vdW and RPBE are single points on those structures. optB88-vdW is close kin to rev-vdW-DF2, so their agreement shows little. RPBE has no dispersion, so it binds large fragments too weakly, to the slab and to each other. A star marks what is adsorbed. Energies are electronic, with no zero-point energy unless they say so. PET-MAD ran with D3 dispersion. The slab is Mo24Si60, with its lowest 48 atoms held, in a cell of 1.24 nm² by 30 Å, with a dipole correction. Its k-mesh is 2×2 shifted for structures and 3×3 for energies, which are extrapolated from a Gaussian smearing of 0.2 eV. Each energy had a search for lower electronic states. rev-vdW-DF2's also tested for a magnet, and the other methods have spin only where it found one. In a bond or a structure the slab's atoms are marked (s) and the layer's (l), and z is from the slab's highest atom under the layer alone. Atoms count as bonded within 1.22 times the sum of their covalent radii plus 0.1 Å, and hollows of different stacking aren't told apart. Wavenumbers are with the slab held still, so by the reduced mass the stretch of a bond to one of its atoms is too low, by up to about half where that atom is much the lighter. The layer is held still too, so the stretch of a heavy atom's bond to one of its light atoms can be several times too low. The layer's copies are spectators, and whatever the equation names is added to them. Every structure has that same count, which stay whole on the slab but are arranged anew, and its energy is taken against the layer alone, as its own search arranged it, which needn't be the lowest way. What is added can squeeze the spectators into the rest of a small cell, which can cost more than on a wide face at this coverage. Only a metal atom that is added, bare or in a complex, may bond to spectators, and not if one of its ligands is their like. Any other bond to one counts as another species, and so as another step. Whether such a layer would form, or last at a process's temperature, isn't tested here. Each reactant and product is at its lowest found, in a cell of its own with the whole layer. But Si3H8* was sought by landing the free molecule, so a lower form may lie behind a barrier. A path may pass through such a form, and the values still count from the given one.", "the_layer_alone_in_rev-vdW-DF2": {"copies_by_their_bonds": {"P to 1 Si": 3, "P to 1 Mo and 1 Si": 2}}, "search": "The learned potential PET-MAD began 18 scans and 40 guesses with the bonds half made, tried tops in 64 further arrangements of the spectators, and refined the lowest.", "known_errors": ["Against 15 barriers of small molecules on Ru, Rh, Ir and NiAl, derived from measurements (three are those of functionals that match molecular beams, one of them RPBE), the mean absolute error was 0.41 eV (46% of the mean size) in rev-vdW-DF2, 0.50 (55%) in r²SCAN+rVV10, 0.35 (39%) in optB88-vdW and 0.16 (18%) in RPBE. On average rev-vdW-DF2 put the 7 from the gas 0.56 eV (77%) too low, the 5 splittings on the surface 0.29 eV (31%) too low and the 3 recombinations 0.28 eV (22%) too high. In rev-vdW-DF2, 29 differences between them of over 0.2 eV (0.87 on average) were 58% off, and 86% had the right sign. So rev-vdW-DF2 missed our pass mark (0.2 eV and 25%, with differences under 50% off and 85% right in sign). RPBE met it. Trends between faces are barely tested. No measured case had a halogen, a precursor or a large ligand, or was on Mo or a silicide.", "That check is of clean faces. Among spectators only two values were checked, water's binding among O on Ru and CO's barrier to burning among O on Rh (with 0.44 of a layer, against the measured 0.5), and the mean absolute error was 0.18 eV (20% of the mean size) in rev-vdW-DF2, 0.33 (37%) in r²SCAN+rVV10, 0.18 (21%) in optB88-vdW and 0.27 (30%) in RPBE. These are too few for a pass.", "A lower arrangement may exist. A fragment that is no step's reactant has seldom had such a start.", "Of 161 random states and tops on covered faces, a search twice as long from another seed found one lower by over 0.1 eV for 29 (18%), by 1.12 eV at most, and only a higher one for 25. It found one for 1 of the 2 that had none.", "In 14 random cases with no spin in the narrower cells, VASP's r²SCAN+rVV10 gave the saddles' heights over their two ends within 0.008 eV of this program's on average (1.0% of their mean size), and 0.04 eV at worst."], "outcome": "Its barrier is unknown, which doesn't show that the step is slow. At the top that was found, a spectator had reacted or been pushed off, or an atom of the slab had left its site. That may mean that the layer leaves it no room or reacts with it, or only that the search failed.", "doubts": ["Some of these results are doubtful; see the notes after them."], "notes_on_the_results": {"doubts": ["Si3H8*, with the layer, moves an atom of the slab by about 1.22 Å, so it doesn't simply lie on the face as that was cut.", "In rev-vdW-DF2 3 of 6 starts of Si3H8* didn't stay as they were. The lowest of those bonded to a spectator, or changed or pushed off one, 0.39 eV above the given state.", "H*, with the layer, moves an atom of the slab by about 0.87 Å, so it doesn't simply lie on the face as that was cut.", "In rev-vdW-DF2 1 of 3 starts of H* didn't stay as they were. The lowest of those moved an atom of the surface by 2.1 Å, 0.18 eV below the given state, which may be short-lived."]}, "run_times": ["a search for a fragment's layers with the learned potential PET-MAD (112 atoms): 2,084 s on 16 vCPUs (AMD EPYC).", "anneals by molecular dynamics, and relaxations with a learned potential, and not DFT (104 atoms): 115 s on one shared H100.", "relaxations with a learned potential, and not DFT (104 atoms): 2 s on one shared H100.", "rev-vdW-DF2 relaxation of a slab in our DFT code, 4 runs (104 atoms): 227 to 426 s each on 16 vCPUs (AMD EPYC).", "rev-vdW-DF2 single point on a slab in our DFT code, with a search for lower electronic states, 4 runs (104 to 115 atoms): 51 to 736 s each on 16 vCPUs (AMD EPYC, Intel Xeon).", "a search for a fragment's poses with the learned potential PET-MAD (95 atoms): 628 s on 16 vCPUs (AMD EPYC).", "a search for a step's saddles with the learned potential PET-MAD, 2 runs (95 to 115 atoms): 1,025 to 2,200 s each on 16 vCPUs (AMD EPYC, Intel Xeon).", "a search for a fragment's poses among spectators with the learned potential PET-MAD (115 atoms): 769 s on 16 vCPUs (AMD EPYC).", "rev-vdW-DF2 search for a saddle and its ends in our DFT code, with the learned potential PET-MAD choosing the steps (115 atoms): 4,247 s on 16 vCPUs (Intel Xeon).", "r²SCAN+rVV10 single point on a slab in our DFT code, with a search for lower electronic states, 2 runs (104 to 115 atoms): 345 to 476 s each on 16 vCPUs (Intel Xeon).", "optB88-vdW single point on a slab in our DFT code, with a search for lower electronic states, 2 runs (104 to 115 atoms): 58 to 106 s each on 16 vCPUs (AMD EPYC, Intel Xeon).", "RPBE single point on a slab in our DFT code, with a search for lower electronic states, 2 runs (104 to 115 atoms): 35 to 65 s each on 16 vCPUs (AMD EPYC, Intel Xeon).", "rev-vdW-DF2 force constants of an adsorbate by finite differences in our DFT code, 2 runs (115 atoms): 762 to 1,793 s each on 16 vCPUs (Intel Xeon)."]}